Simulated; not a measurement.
{"formula": "Mg4Zn3", "space_group": "R-3", "property": "relaxed structure and formation energy", "method": {"name": "r²SCAN", "program": "dft", "known_error": "On alloys and other crystals with few anions or none in our tests, it missed measured formation enthalpies by 0.05 eV per atom and volumes by 1.5% on average. Its competing phases and elements may have used any of our builds. Put on one zero, their energies agreed within 0.13 meV per atom in nine of ten, but about one magnetic run in fifty ended in another state."}, "notes": ["A learned potential took the relaxation's first steps, and DFT finished it. No distortion of lower symmetry was looked for, except any that an order of spins or orbitals brings, so the crystal may be unstable against one.", "The hull is built from a list of measured and predicted phases of these elements, in the same method. Most of those were relaxed by a learned potential and then loosely by DFT, which in a few left the potential's cell as it was.", "The states at the Fermi level are averaged over about 0.1 eV.", "A label such as Mg1 counts that element's sites, in the structure's order.", "The formation energy is relative to hcp Mg and hcp Zn."], "structure": {"cell": {"a": 12.328, "c": 5.76}, "sites": [["Mg", "3a", 0, 0, 0], ["Mg", "3b", 0, 0, 0.5], ["Mg", "18f", 0.0511, 0.2492, 0.1796], ["Zn", "18f", 0.0499, 0.2325, 0.687]], "relaxed_in": "r²SCAN", "before_relaxation": {"source": "a calculated one from the Alexandria database", "space_group": "R-3", "cell": {"a": 12.468, "c": 5.828}, "sites": [["Mg", "3a", 0, 0, 0], ["Mg", "3b", 0, 0, 0.5], ["Mg", "18f", 0.0514, 0.2496, 0.181], ["Zn", "18f", 0.0502, 0.2325, 0.6892]]}}, "values": {"formation_energy_eV_per_atom": -0.052, "energy_above_hull_meV_per_atom": 54, "cohesive_energy_eV_per_atom": 1.66, "band_gap_eV": 0.0, "states_at_fermi_level_per_eV_per_atom": 0.28, "unenhanced_sommerfeld_coefficient_mJ_per_K2_per_mol_of_atoms": 0.67, "density_g_per_cm3": 3.86, "volume_Å3_per_atom": 18.05, "magnetic_order": "none", "dimensions_of_bonding": 3, "is_polar": false, "nearest_neighbours_Å": {"Mg–Zn": 2.8, "Mg–Mg": 2.88}, "neighbours": {"Mg1": "8 Mg (2 at 2.88 and 6 at 2.99 Å) and 6 Zn at 3.18 Å", "Mg2": "6 Zn at 2.83 Å and 2 Mg at 2.88 Å", "Mg3": "7 Zn at 2.80 to 2.93 Å and 4 Mg (1 at 2.99, 1 at 3.11 and 2 at 3.17 Å)", "Zn": "9 Mg at 2.80 to 3.18 Å and 1 Zn at 3.19 Å"}, "lowest_mixture_of_other_formulas": [{"formula": "MgZn2", "space_group": "P6_3/mmc", "share_of_atoms": 0.643, "formation_energy_eV_per_atom": -0.165, "structure_is_from": "the Materials Project"}, {"formula": "Mg", "share_of_atoms": 0.357}], "energy_above_that_mixture_meV_per_atom": 54}, "notes_on_the_results": {"notes": ["Another structure of this formula, one from Alexandria in space group P6/mmm, lies 21 meV per atom below the crystal. That structure has a formation energy of −0.073 eV per atom and 18.4 Å³ per atom, and is listed with 7 atoms in its primitive cell. On its own mesh of k-points, that structure's gap is zero in r²SCAN.", "No lower state came from starting with parallel spins."]}, "run_times": {"relaxation_and_ground_state": ["The learned potential PET-MAD, first guess at the structure, which DFT may not use (14 atoms): 12 s on 4 vCPUs (AMD EPYC).", "r²SCAN single point, 2 runs (14 atoms): 14 s (135 k-points, light settings) and 21 s (54 k-points, spin-polarised) on 4 vCPUs (Intel Xeon).", "r²SCAN single point, 3 runs (14 atoms): from 5 s to 16 s (both of those: 135 k-points, spin-polarised, light settings) on 16 vCPUs, summing to 27 s.", "r²SCAN relaxation, 2 runs (14 atoms, 4 steps): 6 s (175 k-points) and 10 s (432 k-points) on 16 vCPUs (AMD EPYC).", "r²SCAN single point with band energies (14 atoms, 175 k-points, bands at 197 k-points): 23 s on 16 vCPUs (Intel Xeon).", "Together these used 21 vCPU-minutes."]}}